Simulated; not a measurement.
{"formula": "BaLaCuO2(BO3)", "space_group": "P4bm", "property": "Raman spectrum", "method": {"name": "harmonic modes at Γ, from force constants by displacements in r²SCAN", "program": "The DFT code, with our own scripts for the modes and their symmetries", "known_error": "In our tests on 11 magnets with a gap, ten of them with a U, half of 62 measured Raman lines were met within 1.2%, and nine in ten within 3.8%."}, "notes": ["Only a few kinds of bond are examined in naming a mode's motion, so it may also stretch others.", "Scattering by magnons is left out.", "The remaining notes are on the crystal's structure and ground state.", "r²SCAN can choose the wrong magnetic order, or give one to a crystal that really has none."], "caution": "The crystal's structure or ground state is in some doubt; see the notes after the results.", "values": {"lines_allowed_by_symmetry": 32, "strongest_line_cm-1": null, "strongest_line_percent_of_area": null, "strongest_line_efficiency_1e-9_per_cm_per_sr": null, "total_efficiency_1e-9_per_cm_per_sr": null, "lines": [{"frequency_cm-1": 70, "symmetry": "E", "kinetic_energy_and_motion": "Ba 44%, O 37%, La 18%"}, {"frequency_cm-1": 92, "symmetry": "E", "kinetic_energy_and_motion": "Ba 52%, O 29%"}, {"frequency_cm-1": 119, "symmetry": "E", "kinetic_energy_and_motion": "Ba 54%, O 36%"}, {"frequency_cm-1": 120, "symmetry": "A1", "kinetic_energy_and_motion": "Ba 59%, Cu 19%, O 19%"}, {"frequency_cm-1": 150, "symmetry": "E", "kinetic_energy_and_motion": "La 53%, Cu 29%, O 16%"}, {"frequency_cm-1": 153, "symmetry": "E", "kinetic_energy_and_motion": "La 59%, Cu 26%"}, {"frequency_cm-1": 159, "symmetry": "B2", "kinetic_energy_and_motion": "Cu 67%, O 29%"}, {"frequency_cm-1": 160, "symmetry": "A1", "kinetic_energy_and_motion": "Cu 62%, O 25%"}, {"frequency_cm-1": 173, "symmetry": "B1", "kinetic_energy_and_motion": "O 100%"}, {"frequency_cm-1": 181, "symmetry": "B2", "kinetic_energy_and_motion": "O 59%, Cu 32%; shifts BO₃ groups"}, {"frequency_cm-1": 196, "symmetry": "E", "kinetic_energy_and_motion": "O 81%"}, {"frequency_cm-1": 204, "symmetry": "E", "kinetic_energy_and_motion": "O 76%"}, {"frequency_cm-1": 223, "symmetry": "B1", "kinetic_energy_and_motion": "O 100%; turns BO₃ groups"}, {"frequency_cm-1": 225, "symmetry": "A1", "kinetic_energy_and_motion": "La 58%, O 29%"}, {"frequency_cm-1": 257, "symmetry": "E", "kinetic_energy_and_motion": "O 94%"}, {"frequency_cm-1": 263, "symmetry": "B2", "kinetic_energy_and_motion": "O 98%"}, {"frequency_cm-1": 276, "symmetry": "E", "kinetic_energy_and_motion": "Cu 70%, O 22%"}, {"frequency_cm-1": 280, "symmetry": "E", "kinetic_energy_and_motion": "O 69%, Cu 17%"}, {"frequency_cm-1": 335, "symmetry": "E", "kinetic_energy_and_motion": "O 84%, Cu 15%"}, {"frequency_cm-1": 362, "symmetry": "A1", "kinetic_energy_and_motion": "O 98%; stretches Cu–O"}, {"frequency_cm-1": 382, "symmetry": "A1", "kinetic_energy_and_motion": "O 94%"}, {"frequency_cm-1": 516, "symmetry": "E", "kinetic_energy_and_motion": "O 89%; stretches Cu–O"}, {"frequency_cm-1": 528, "symmetry": "B2", "kinetic_energy_and_motion": "O 96%; stretches Cu–O"}, {"frequency_cm-1": 551, "symmetry": "A1", "kinetic_energy_and_motion": "O 91%; bends BO₃ groups"}, {"frequency_cm-1": 562, "symmetry": "B2", "kinetic_energy_and_motion": "O 93%; bends BO₃ groups"}, {"frequency_cm-1": 588, "symmetry": "E", "kinetic_energy_and_motion": "O 90%; bends BO₃ groups"}, {"frequency_cm-1": 725, "symmetry": "E", "kinetic_energy_and_motion": "B 79%, O 21%; bends BO₃ groups"}, {"frequency_cm-1": 914, "symmetry": "A1", "kinetic_energy_and_motion": "O 100%; stretches B–O symmetrically"}, {"frequency_cm-1": 919, "symmetry": "B2", "kinetic_energy_and_motion": "O 100%; stretches B–O symmetrically"}, {"frequency_cm-1": 1200, "symmetry": "B2", "kinetic_energy_and_motion": "B 74%, O 26%; stretches B–O antisymmetrically"}, {"frequency_cm-1": 1238, "symmetry": "E", "kinetic_energy_and_motion": "B 75%, O 25%; stretches B–O antisymmetrically"}, {"frequency_cm-1": 1244, "symmetry": "A1", "kinetic_energy_and_motion": "B 74%, O 26%; stretches B–O antisymmetrically"}], "optical_modes_by_where_symmetry_allows_them": {"Raman": "2B1 + 7B2", "Raman and infrared": "8A1 + 15E", "neither Raman nor infrared": "4A2"}}, "structure": {"cell": {"a": 5.564, "c": 7.543}, "sites": [["Ba", "2a", 0, 0, 0], ["La", "2a", 0, 0, 0.4951], ["Cu", "2b", 0.5, 0, 0.2656], ["B", "2b", 0.5, 0, 0.7666], ["O", "2b", 0.5, 0, 0.9502], ["O", "4c", 0.1541, 0.6541, 0.6791], ["O", "4c", 0.2519, 0.7519, 0.284]], "relaxed_in": "r²SCAN", "starting_structure": "a measured one from the Crystallography Open Database"}, "ground_state": {"method": "r²SCAN", "program": "dft", "energy_above_hull_meV_per_atom": 0, "magnetic_order": "antiferromagnetic"}, "notes_on_the_results": {"notes": ["The lines' areas aren't calculated. The DFT code gives a magnet's only in a GGA, and in PBEsol without a U this one has no gap, or almost none.", "A separate calculation of its harmonic spectrum, by frozen waves, found no imaginary mode at its own wavevectors.", "The remaining notes are on the crystal's structure and ground state.", "Without a U, the gap in r²SCAN of a compound with moments on an open d shell can be several times too narrow."]}, "run_times": {"this_property": ["r²SCAN finite-difference Γ-point phonons with their ground state (18 atoms, 96 k-points, spin-polarised): 28 min on 16 vCPUs (AMD EPYC).", "PBEsol single point (18 atoms, 36 k-points, spin-polarised): 25 s on 4 vCPUs (Intel Xeon).", "Together these used 7.5 vCPU-hours."]}}